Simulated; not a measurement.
{"property": "adsorption energy", "adsorbate": "N", "adsorbate_name": "nitrogen atom", "adsorbate_formula": "N", "surface": "Pt(111), with a quarter layer of O in fcc hollows (2×2)", "series": ["Adsorption of single atoms on Pt(111), with a quarter layer of O in fcc hollows (2×2), changing the element", "Adsorption of NHx on Pt(111), with a quarter layer of O in fcc hollows (2×2), changing the number of H", "Adsorption of N on metals with adsorbed O, changing the metal, with its usual cover of O"], "definition": "The energy of the slab with one adsorbate, less those of the relaxed clean slab and the free adsorbate, so that a negative one means binding. It has no zero-point, thermal or spin–orbit term.", "method": "Plane-wave PAW DFT, with a dipole correction and Gaussian smearing of 0.2 eV, extrapolated to none. r²SCAN+rVV10 relaxed the slabs at a cutoff of 570 eV with a shifted 2×2 mesh, and their energies are single points with a Γ-centred 3×3 mesh. rev-vdW-DF2, vdW-DF2 and RPBE each relaxed the lowest structure and its references again, with no search of its own (so a looser form may be lower in it) and with the slab scaled to its own lattice, at 510 eV (570 for vdW-DF2). The free adsorbate is in a box, at Γ with 0.01 eV of smearing. The DFT code's cutoffs are the middle of a smooth edge, and its single points have its search for lower electronic states. The slab's runs have no spin, and that with the adsorbate was tested for a magnetic state.", "slab": "The slab was cut from the bulk crystal, with 4 atomic layers. The lowest 2 are held at the bulk's places. Its cell has 64 Pt and 4 O, and one adsorbate on one side, which is 0.94 per nm².", "search": "The learned potential PET-MAD with D3 and another learned potential proposed poses from 128 starts and 8 further moves. DFT took a few steps in 12 trials, and went on to relax 3. The search didn't look for reactions with the surface or for sites beneath it, which may lie lower. Starts were put in contact, so a barrier may lie between the gas and a structure here.", "known_errors": "This sort of face wasn't checked against measurements. On others r²SCAN+rVV10 mostly bound small adsorbates too strongly, with mean errors of 23% for atoms, radicals and CO on bare metals, 31% for other molecules there and 41% on bare conducting compounds. Against the RPA on its own structures, on Cu, Ru, Mo and TiN, r²SCAN+rVV10 bound molecules more strongly by 0.42 eV on average (44%, in 38 cases), and atoms and radicals by 0.45 eV (12%, in 17). rev-vdW-DF2 did so by 21% and 13%. In 70 random cases, two searches that were at least as thorough as this one differed by over 0.05 eV in five (by up to 1.2 eV, or about 50%), and in a sixth only one of them found a minimum with the molecule whole. So a lower structure is missed in a few per cent or more. In 25 cases, 1.3 to 2 times the area moved the energy by 0.02 eV on average (1%), and 0.19 at most. On ten metallic faces two more held layers moved CO's and O's energies by 0.06 eV on average (2%), and by 0.13 at most.", "doubts": ["Some of these results are doubtful; see the notes after them."], "adsorption_energy_eV": {"r²SCAN+rVV10": -3.95, "rev-vdW-DF2": null, "vdW-DF2": null, "RPBE": null}, "why_null": {"rev-vdW-DF2": "It didn't keep this form in that functional. It has become NO (with O from the slab, bonded to the surface's Pt). Within the slab 3 Pt–O bonds opened.", "vdW-DF2": "It didn't keep this form in that functional. It has become NO (with O from the slab, bonded to the surface's Pt). Within the slab 3 Pt–O bonds opened.", "RPBE": "It didn't keep this form in that functional. It has become NO (with O from the slab, bonded to the surface's Pt). Within the slab 3 Pt–O bonds opened."}, "the_same_from_half_of_N2_eV": {"r²SCAN+rVV10": 0.84, "rev-vdW-DF2": null, "vdW-DF2": null, "RPBE": null}, "lower_product_from_another_start": {"about": "So in r²SCAN+rVV10 the whole adsorbate is at best metastable. The barrier to this wasn't calculated and may be high, and other products may lie lower.", "binding": "It has become NO (with O from the slab, bonded to the surface's Pt). Within the slab 3 Pt–O bonds opened.", "energy_from_the_same_zero_eV": {"r²SCAN+rVV10": -4.54, "rev-vdW-DF2": -4.97, "vdW-DF2": -4.36, "RPBE": -4.68}}, "in_r²SCAN+rVV10": {"geometry": {"about": "A bond here is a distance within 0.4 Å of the sum of two covalent radii, or 0.3 Å with H.", "binding": "It is bonded to 1 O and 2 Pt of the surface, in a hollow with no atom of the next layer beneath it. Within the slab 2 Pt–O bonds opened.", "bonds_to_the_surface": {"adsorbate N to surface O (which had bonds to 3 Pt)": {"ang": [1.24], "bond_index_ICOBI": [1.45]}, "adsorbate N to surface Pt (which had 1 O among its neighbours)": {"ang": [2.04, 2.05], "bond_index_ICOBI": [0.55, 0.55]}}, "height_of_its_lowest_N_over_the_outermost_O_ang": 0.23, "largest_move_in_the_slab_but_for_H_ang": {"O": 1.09}, "shortest_distance_to_its_periodic_images_ang": 11.1}, "parts_of_the_energy_eV": {"straining_the_slab": 2.43, "joining_the_two_in_those_shapes": -6.38}, "rVV10's_term_within_the_whole_eV": -0.1, "bader_charges_e": {"net_on_the_adsorbate's_atoms": 0.01, "at_its_closest_bonds_before_and_after": {"surface O (which had bonds to 3 Pt)": [-0.74, -0.46], "surface Pt (which had 1 O among its neighbours)": [0.25, 0.17]}}, "work_function_clean_and_covered_eV": [5.89, 5.9], "d_band_centre_of_the_clean_site_from_the_fermi_level_eV": {"Pt": -2.83}, "moments_muB": {"free_adsorbate": 3.0, "clean_slab": 0.0, "slab_with_the_adsorbate": 0.0, "of_which_on_the_adsorbate_by_hirshfeld": 0.0}, "vibrations": {"about": "Harmonic and unscaled. The slab is fixed but for atoms bonded to the adsorbate (unless 6.5 or more times as heavy as their partner), so some modes are partly the slab's. The zero-point change is with all of it fixed. The adsorbed list has only modes with over 12% of their kinetic energy on the adsorbate. Modes against the surface are rough, and those under 100 cm⁻¹ aren't listed.", "adsorbed_per_cm": [1263], "change_of_zero_point_energy_on_adsorption_eV": 0.11}, "other_relaxed_structures": [{"binding": "It is bonded to 3 Pt of the surface, in a hollow with no atom of the next layer beneath it.", "closest_bonds": ["adsorbate N to surface Pt, 1.92 Å", "adsorbate N to surface Pt (which had 1 O among its neighbours), 1.95 Å"], "energy_from_the_same_zero_eV": -3.86}], "structure": {"about": "In Å, from the slab's nearest atom, with z along the outward normal.", "cell_ang": [[11.102, 0.0, 0.0], [-5.551, 9.615, 0.0], [0.0, 0.0, 25.0]], "adsorbate": ["N 0.00 1.18 -0.38"], "nearest_atoms_of_the_slab": ["O 0.00 0.00 0.00", "Pt 1.35 1.54 -1.87", "Pt -1.35 1.54 -1.88", "Pt 0.01 -0.96 -1.96", "Pt 0.01 3.96 -2.08", "Pt -2.75 -0.88 -2.08", "Pt 2.77 -0.88 -2.09", "Pt -0.02 2.34 -4.31", "Pt 2.77 3.86 -1.96", "Pt -2.77 3.86 -1.96"]}}, "orbital_levels_from_the_vacuum_eV": {"about": "An empty level within 1.2 eV of the vacuum is left out.", "r²SCAN+rVV10": {"free_adsorbate": {"highest_filled": -8.85, "lowest_empty": -3.11}}}, "notes_on_the_results": {"doubts": ["In r²SCAN+rVV10, the DFT code gave the warning unconfirmed_nonmagnetic_state for the slab with the adsorbate."]}, "runs_below": "They are those on the slab with its adsorbate, and any that ran out of memory. The references' had like inputs, and are left out with their warnings. The first steps were stopped after six on purpose, which the DFT code can call a failure.", "run_times": ["relaxations with a learned potential, and not DFT (69 atoms): 4 s on one shared H100.", "search for poses with the learned potential PET-MAD-S 1.6.0 and D3 (69 atoms): 525 s on 16 vCPUs (AMD EPYC).", "r²SCAN+rVV10 first steps from several poses in the DFT code, 4 runs (69 atoms): 383 to 632 s each on 8 vCPUs (AMD EPYC).", "r²SCAN+rVV10 forces at displaced structures, for vibrations, in the DFT code (69 atoms): 2,096 s on 8 vCPUs (Intel Xeon).", "r²SCAN+rVV10 single point (69 atoms): 2,352 s on 16 vCPUs (AMD EPYC).", "r²SCAN+rVV10 single point, 2 runs (69 atoms): 279 to 352 s each on 8 vCPUs (AMD EPYC).", "rev-vdW-DF2 relaxation, 2 runs (69 atoms): 179 to 503 s each on 8 vCPUs (Intel Xeon).", "rev-vdW-DF2 single point, 2 runs (69 atoms): 147 to 317 s each on 8 vCPUs (Intel Xeon).", "vdW-DF2 relaxation, 2 runs (69 atoms): 316 to 397 s each on 8 vCPUs (AMD EPYC, Intel Xeon).", "vdW-DF2 single point, 2 runs (69 atoms): 91 to 149 s each on 8 vCPUs (AMD EPYC, Intel Xeon).", "RPBE relaxation, 2 runs (69 atoms): 119 to 243 s each on 8 vCPUs (Intel Xeon).", "RPBE single point, 2 runs (69 atoms): 190 to 197 s each on 8 vCPUs (Intel Xeon)."]}